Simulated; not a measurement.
{"series": "Ions by the loss of NSi2H6 from SiHₙ(NSi2H6), in the gas", "what_changes": "the number of H ligands, n", "about": "These values are gathered from the members' own records, and the series may have further members that aren't given here. A pair of members is compared in the methods that have both. The methods disagree on it if two put it in opposite orders, each by more than any stated margin, and it's otherwise too close to tell if one is within that margin. Signs are counted likewise. A percentage is null where the mean size is within the margin. Agreement between methods doesn't show that they're right.", "quantities": [{"quantity": "the threshold at 0 K of dissociative attachment, with the electron on what is lost, in eV", "methods_and_checks": ["A threshold is the least energy that an electron has to bring for the parts at rest, with no barrier or resonance calculated, and a negative one means that the step gives out energy. Single points in PySCF, in a triple-zeta basis with diffuse functions (quadruple zeta for CCSD(T)), on ωB97X-D3(BJ) structures, with a shared spin–orbit shift and, unless the value is vertical, zero-point energy. A member may never have been made. Each ion has the lowest form that any start reached. Other isomers weren't searched for, and may lie lower. Thresholds of attachment aren't checked against measurements."], "members": [{"member": "e⁻ + Si(NSi2H6) → Si + NSi2H6⁻", "ωB97M-V": 1.56, "PBE0-D3(BJ)": 1.59, "r²SCAN-D4": 1.49, "B2GP-PLYP-D3(BJ)": 1.64, "CCSD(T)": 1.5}, {"member": "e⁻ + SiH(NSi2H6) → SiH + NSi2H6⁻", "ωB97M-V": 1.71, "PBE0-D3(BJ)": 1.65, "r²SCAN-D4": 1.53, "B2GP-PLYP-D3(BJ)": 1.75, "CCSD(T)": 1.65}, {"member": "e⁻ + SiH2(NSi2H6) → SiH2 + NSi2H6⁻", "ωB97M-V": 0.62, "PBE0-D3(BJ)": 0.95, "r²SCAN-D4": 0.98, "B2GP-PLYP-D3(BJ)": 0.92, "CCSD(T)": 0.71}, {"member": "e⁻ + SiH3(NSi2H6) → SiH3 + NSi2H6⁻", "ωB97M-V": 1.71, "PBE0-D3(BJ)": 1.59, "r²SCAN-D4": 1.43, "B2GP-PLYP-D3(BJ)": 1.76, "CCSD(T)": 1.66}], "agreement": {"margin": 0.05, "all methods": {"on_each_member's_sign": {"agree": 4, "disagree": 0}, "on_each_pair's_order": {"agree": 3, "disagree": 1, "too_close_to_tell": 2}}, "PBE0-D3(BJ) against ωB97M-V": {"on_each_member's_sign": {"agree": 4, "disagree": 0}, "on_each_pair's_order": {"agree": 4, "disagree": 0, "too_close_to_tell": 2}, "mean_difference": 0.045, "mean_absolute_difference_as_percent_of_the_mean_size": 9.6, "mean_absolute_difference_in_changes_between_members_as_percent_of_their_mean_size": 42.1}, "r²SCAN-D4 against ωB97M-V": {"on_each_member's_sign": {"agree": 4, "disagree": 0}, "on_each_pair's_order": {"agree": 3, "disagree": 1, "too_close_to_tell": 2}, "mean_difference": -0.0425, "mean_absolute_difference_as_percent_of_the_mean_size": 15.9, "mean_absolute_difference_in_changes_between_members_as_percent_of_their_mean_size": 59.4}, "B2GP-PLYP-D3(BJ) against ωB97M-V": {"on_each_member's_sign": {"agree": 4, "disagree": 0}, "on_each_pair's_order": {"agree": 5, "disagree": 0, "too_close_to_tell": 1}, "mean_difference": 0.117, "mean_absolute_difference_as_percent_of_the_mean_size": 8.4, "mean_absolute_difference_in_changes_between_members_as_percent_of_their_mean_size": 23.7}, "CCSD(T) against ωB97M-V": {"on_each_member's_sign": {"agree": 4, "disagree": 0}, "on_each_pair's_order": {"agree": 5, "disagree": 0, "too_close_to_tell": 1}, "mean_difference": -0.02, "mean_absolute_difference_as_percent_of_the_mean_size": 4.6, "mean_absolute_difference_in_changes_between_members_as_percent_of_their_mean_size": 13.5}}}, {"quantity": "the threshold at 0 K of dissociative ionisation, in eV", "methods_and_checks": ["A threshold is the least energy that an electron has to bring for the parts at rest, with no barrier or resonance calculated, and a negative one means that the step gives out energy. Single points in PySCF, in a triple-zeta basis with diffuse functions (quadruple zeta for CCSD(T)), on ωB97X-D3(BJ) structures, with a shared spin–orbit shift and, unless the value is vertical, zero-point energy. A member may never have been made. Each ion has the lowest form that any start reached. Other isomers weren't searched for, and may lie lower. The check that follows covers only the members that are marked as within it. On 16 measured thresholds of dissociative ionisation (of halomethanes, three hydrides and three carbonyls), ωB97M-V is off by a mean of 0.25 eV (2.1%), which passes the limit of 3% that was set beforehand, as do its trends."], "members": [{"member": "e⁻ + Si(NSi2H6) → Si⁺ + NSi2H6 + 2 e⁻", "ωB97M-V": 12.42, "PBE0-D3(BJ)": 12.64, "r²SCAN-D4": 12.63, "B2GP-PLYP-D3(BJ)": 12.58, "CCSD(T)": 12.65}, {"member": "e⁻ + SiH(NSi2H6) → SiH⁺ + NSi2H6 + 2 e⁻", "ωB97M-V": 12.41, "PBE0-D3(BJ)": 12.58, "r²SCAN-D4": 12.59, "B2GP-PLYP-D3(BJ)": 12.56, "CCSD(T)": 12.61}, {"member": "e⁻ + SiH2(NSi2H6) → SiH2⁺ + NSi2H6 + 2 e⁻", "ωB97M-V": 12.64, "PBE0-D3(BJ)": 12.74, "r²SCAN-D4": 12.7, "B2GP-PLYP-D3(BJ)": 12.77, "CCSD(T)": 12.85}, {"member": "e⁻ + SiH3(NSi2H6) → SiH3⁺ + NSi2H6 + 2 e⁻", "ωB97M-V": 12.65, "PBE0-D3(BJ)": 12.67, "r²SCAN-D4": 12.63, "B2GP-PLYP-D3(BJ)": 12.72, "CCSD(T)": 12.79}], "agreement": {"margin": 0.05, "all methods": {"on_each_member's_sign": {"agree": 4, "disagree": 0}, "on_each_pair's_order": {"agree": 2, "disagree": 0, "too_close_to_tell": 4}}, "PBE0-D3(BJ) against ωB97M-V": {"on_each_member's_sign": {"agree": 4, "disagree": 0}, "on_each_pair's_order": {"agree": 3, "disagree": 0, "too_close_to_tell": 3}, "mean_difference": 0.127, "mean_absolute_difference_as_percent_of_the_mean_size": 1.0, "mean_absolute_difference_in_changes_between_members_as_percent_of_their_mean_size": 71.3}, "r²SCAN-D4 against ωB97M-V": {"on_each_member's_sign": {"agree": 4, "disagree": 0}, "on_each_pair's_order": {"agree": 2, "disagree": 0, "too_close_to_tell": 4}, "mean_difference": 0.107, "mean_absolute_difference_as_percent_of_the_mean_size": 0.9, "mean_absolute_difference_in_changes_between_members_as_percent_of_their_mean_size": 86.2}, "B2GP-PLYP-D3(BJ) against ωB97M-V": {"on_each_member's_sign": {"agree": 4, "disagree": 0}, "on_each_pair's_order": {"agree": 4, "disagree": 0, "too_close_to_tell": 2}, "mean_difference": 0.127, "mean_absolute_difference_as_percent_of_the_mean_size": 1.0, "mean_absolute_difference_in_changes_between_members_as_percent_of_their_mean_size": 30.9}, "CCSD(T) against ωB97M-V": {"on_each_member's_sign": {"agree": 4, "disagree": 0}, "on_each_pair's_order": {"agree": 4, "disagree": 0, "too_close_to_tell": 2}, "mean_difference": 0.195, "mean_absolute_difference_as_percent_of_the_mean_size": 1.6, "mean_absolute_difference_in_changes_between_members_as_percent_of_their_mean_size": 29.8}}}, {"quantity": "the threshold at 0 K of dissociative attachment, with the electron on what remains, in eV", "methods_and_checks": ["A threshold is the least energy that an electron has to bring for the parts at rest, with no barrier or resonance calculated, and a negative one means that the step gives out energy. Single points in PySCF, in a triple-zeta basis with diffuse functions (quadruple zeta for CCSD(T)), on ωB97X-D3(BJ) structures, with a shared spin–orbit shift and, unless the value is vertical, zero-point energy. A member may never have been made. Each ion has the lowest form that any start reached. Other isomers weren't searched for, and may lie lower. Thresholds of attachment aren't checked against measurements."], "members": [{"member": "e⁻ + Si(NSi2H6) → Si⁻ + NSi2H6", "ωB97M-V": 3.25, "PBE0-D3(BJ)": 3.0, "r²SCAN-D4": 2.81, "B2GP-PLYP-D3(BJ)": 3.33, "CCSD(T)": 3.13}, {"member": "e⁻ + SiH(NSi2H6) → SiH⁻ + NSi2H6", "ωB97M-V": 3.55, "PBE0-D3(BJ)": 3.15, "r²SCAN-D4": 2.92, "B2GP-PLYP-D3(BJ)": 3.55, "CCSD(T)": 3.44}, {"member": "e⁻ + SiH2(NSi2H6) → SiH2⁻ + NSi2H6", "ωB97M-V": 2.62, "PBE0-D3(BJ)": 2.57, "r²SCAN-D4": 2.45, "B2GP-PLYP-D3(BJ)": 2.84, "CCSD(T)": 2.68}, {"member": "e⁻ + SiH3(NSi2H6) → SiH3⁻ + NSi2H6", "ωB97M-V": 3.23, "PBE0-D3(BJ)": 3.13, "r²SCAN-D4": 3.02, "B2GP-PLYP-D3(BJ)": 3.46, "CCSD(T)": 3.32}], "agreement": {"margin": 0.05, "all methods": {"on_each_member's_sign": {"agree": 4, "disagree": 0}, "on_each_pair's_order": {"agree": 4, "disagree": 1, "too_close_to_tell": 1}}, "PBE0-D3(BJ) against ωB97M-V": {"on_each_member's_sign": {"agree": 4, "disagree": 0}, "on_each_pair's_order": {"agree": 4, "disagree": 0, "too_close_to_tell": 2}, "mean_difference": -0.2, "mean_absolute_difference_as_percent_of_the_mean_size": 6.3, "mean_absolute_difference_in_changes_between_members_as_percent_of_their_mean_size": 42.7}, "r²SCAN-D4 against ωB97M-V": {"on_each_member's_sign": {"agree": 4, "disagree": 0}, "on_each_pair's_order": {"agree": 4, "disagree": 1, "too_close_to_tell": 1}, "mean_difference": -0.362, "mean_absolute_difference_as_percent_of_the_mean_size": 11.5, "mean_absolute_difference_in_changes_between_members_as_percent_of_their_mean_size": 57.3}, "B2GP-PLYP-D3(BJ) against ωB97M-V": {"on_each_member's_sign": {"agree": 4, "disagree": 0}, "on_each_pair's_order": {"agree": 5, "disagree": 0, "too_close_to_tell": 1}, "mean_difference": 0.132, "mean_absolute_difference_as_percent_of_the_mean_size": 4.2, "mean_absolute_difference_in_changes_between_members_as_percent_of_their_mean_size": 29.5}, "CCSD(T) against ωB97M-V": {"on_each_member's_sign": {"agree": 4, "disagree": 0}, "on_each_pair's_order": {"agree": 5, "disagree": 0, "too_close_to_tell": 1}, "mean_difference": -0.02, "mean_absolute_difference_as_percent_of_the_mean_size": 3.0, "mean_absolute_difference_in_changes_between_members_as_percent_of_their_mean_size": 28.5}}}]}